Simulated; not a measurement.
{"formula": "LiNbCl6", "space_group": "R-3", "property": "point defect", "of": {"defect": "Ti on Nb's site"}, "method": {"name": "DD-RSH-CAM supercell at one k-point, with the atoms held where r²SCAN+rVV10 left them after a search in PBEsol, and corrected for its size", "program": "Our DFT code for the hybrid's energies, with VASP 6.6.1 for the search and the defect's orbitals, our DFT code for the band gap and the permittivities, and pydefect 0.10.1 for the correction", "known_error": "Four deep acceptors' levels were 0.4 to 1.2 eV deeper than measured. Those checks against measurement, and any on this hybrid's levels in the notes, took its energies from VASP, and weren't repeated with our DFT code's, which are used here."}, "notes": ["Charges from +1 to −1 were calculated, in a supercell of 48 atoms whose images lie 10.9 Å apart. There, at one mean-value k-point, away from Γ, VASP relaxed eleven defect structures with PBEsol, and then, with r²SCAN+rVV10, the best at each charge that the defect held. A relaxation stops, often at its first step in the second functional, once it is predicted to gain under 4 meV more in the first or 8 meV in the second, and that gain is counted. One that runs out of steps may have up to 50 meV left. The size correction (after Kumagai and Oba) uses a static permittivity of 13.7 to 18.7 by axis.", "Where Ti has a partly filled d or f shell, its levels are less sure, since its structures and spins come from semilocal functionals, and a hybrid too can misplace such a shell.", "This Ti has no valence electron left to give once the defect's charge is −1, so at +1 the further holes are on the host's atoms. Only the nearest neighbours are listed, so longer bonds may be left out.", "The remaining notes are on the crystal's structure and ground state.", "The gap of a halide in r²SCAN+rVV10 is typically 25 to 35% too narrow, by our tests."], "caution": "Some of these results are doubtful; see the notes after them.", "values": {"host_band_gap_eV": 4.26, "stable_charges": [1, -1], "transition_levels": [{"charges": "+1/-1", "above_valence_band_eV": 1.71, "below_conduction_band_eV": 2.55}]}, "structure": {"cell": {"a": 6.137, "c": 16.871}, "sites": [["Li", "3a", 0, 0, 0], ["Nb", "3b", 0, 0, 0.5], ["Cl", "18f", 0, 0.3153, 0.5805]], "relaxed_in": "r²SCAN+rVV10", "starting_structure": "a calculated one from the Alexandria database"}, "ground_state": {"method": "r²SCAN+rVV10", "program": "our DFT code", "energy_above_hull_meV_per_atom": 21, "magnetic_order": "none"}, "notes_on_the_results": {"notes": ["The perfect crystal gains by a distortion that a defect or a carrier set off in another calculation, so it is probably unstable at 0 K, and these numbers are for the undistorted form.", "VASP then ran DD-RSH-CAM on three of the defect's structures and on the perfect cell, with the atoms held. Those are the states that were stable in r²SCAN or might become so, with any other spin that lay lowest in PBEsol but that neither of the two could hold, and the hybrid hasn't tested any other charge. The valence-band top is the perfect cell's highest level, moved by r²SCAN's step from its k-point to the true top, and the gap of 4.3 eV is DD-RSH-CAM's by our DFT code. DD-RSH-CAM's share of exact exchange falls from 100% at short range to 24% at long range, which is the inverse of the crystal's electronic permittivity, and is half way between at 0.4 Å. Where a band edge is made of d levels whose shell isn't full, DD-RSH-CAM's gap can be far too wide: by 1 to 3 eV in the monoxides from MnO to NiO (Liu et al., 2020, J. Phys.: Condens. Matter 32, 015502). In our tests it is 0.7 eV too wide in TiO₂, whose shell is empty, and in LiCoO₂, whose cobalt has no moment, it is 6.5 eV where HSE06 gives 4.2. Our DFT code then ran each of VASP's DD-RSH-CAM supercells again, with its own PAW files, starting from VASP's spins, and sought no other spin. The hybrid's energies and forces, the potentials for its size corrections and the perfect cell's levels are all our DFT code's. VASP's runs give only the shapes and heights of the defect's orbitals, which decide whether a state counts, and the atoms' shares of the spin.", "As the Fermi level rises through the gap, the defect's charge goes from +1 to −1. (+1/−1) lies 1.71 eV above the valence-band top and 2.55 eV below the conduction-band bottom. It takes more than one electron at once (negative U), and there the charge 0 lies 0.17 eV higher.", "Counting from the valence-band top, the study from r²SCAN+rVV10's energies, in HSE06's gap of 3.1 eV, has (+1/0) at 0.93 eV; (0/−1) at 0.94 eV. That puts (+1/0) 2.19 eV and (0/−1) 2.19 eV below HSE06's conduction-band bottom.", "At a charge of −1, it has 6 Cl at 2.35 Å, where Nb had 6 Cl at 2.36 Å. At a charge of +1, it has 4 Cl at 2.17 to 2.27 Å, where Nb had 6 Cl at 2.36 Å (of which 2 Cl are now 2.73 Å away), and lies 0.6 Å off the site, and one Cl atom has moved 1.0 Å off its site, and two Cl have formed a bond of 2.00 Å."]}, "run_times": {"this_property": ["Our DFT code, r²SCAN DFPT permittivity and Born charges with their ground state (8 atoms, 98 k-points, further k-points of its own for the field's response): 21 s on 16 vCPUs (Intel Xeon).", "Our DFT code, RPA@r²SCAN dielectric matrix at one q-point with its ground state (8 atoms, 4 k-points, 765 empty bands, 150 eV screening cutoff): 11 s on 16 vCPUs (Intel Xeon).", "Our DFT code, DD-RSH-CAM single point (8 atoms, 4×4×4 k-mesh): 23 s on 16 vCPUs (AMD EPYC).", "Our DFT code, DD-RSH-CAM's screened stand-in single point with band energies (8 atoms, 4×4×4 k-mesh, bands at 3 k-points): 40 s on 16 vCPUs (Intel Xeon).", "Our DFT code, r²SCAN single point, 2 runs (8 atoms): 3 s (4×4×4 k-mesh) and 5 s (6×6×6 k-mesh) on 4 vCPUs (Intel Xeon).", "Our DFT code, r²SCAN single point with band energies, 4 runs (8 atoms): from 4 s (4×4×4 k-mesh, bands at 26 k-points) to 5 s (4×4×4 k-mesh, bands at 30 k-points) on 4 vCPUs (Intel Xeon), summing to 18 s.", "Our DFT code, HSE06 single point with band energies (8 atoms, 4×4×4 k-mesh, bands at 3 k-points): 22 s on 16 vCPUs (AMD EPYC).", "Our DFT code, r²SCAN DFPT Γ-point phonons, permittivity and Born charges with their ground state (8 atoms, 98 k-points, further k-points of its own for the field's response): 18 s on 16 vCPUs (AMD EPYC).", "pydefect, finite-size charge corrections, 15 runs: 2 to 3 s each on 4 vCPUs, summing to 32 s.", "Our DFT code, DD-RSH-CAM single point of a supercell, 4 runs (48 atoms, 1 k-point): from 58 s to 6.4 min on 4 vCPUs (Intel Xeon), summing to 11 min.", "Its runs, timed or not, include those on the perfect crystal, and the semilocal search for the defect's structures."]}}